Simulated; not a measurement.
{"formula": "Li4MnGeO6", "space_group": "C2", "property": "magnetic ground state among collinear orders", "method": {"name": "r²SCAN+U (U = 1.7 eV on Mn)", "program": "dft", "known_error": "On oxides and halides with a U in our tests, it told rightly whether a magnet has a net moment or is an antiferromagnet in 158 of 184, missed measured ordered moments by 0.3 μB on average, and gave an order to 10 of 11 that really have none. Its competing phases and elements may have used any of our builds. Put on one zero, their energies agreed within 0.13 meV per atom in nine of ten, but about one magnetic run in fifty ended in another state."}, "notes": ["The moments are spins alone, and a site's is that within a sphere whose radius is about 0.4 of its atom's shortest bond.", "In our tests on oxides, the gap in r²SCAN with a U missed measured ones by 0.5 eV on average, and was about as often too wide as too narrow."], "caution": "Some of these results are doubtful; see the notes after them.", "values": {"magnetic_order": "antiferromagnetic", "kind_of_order_is_decided_in_this_method": true, "net_moment_μB_per_formula_unit": 0.0, "site_moments_μB": {"Mn": [2.62, -2.62]}, "list_of_orders": [{"order": "the ground state's order (spins opposed in 2/3 of the Mn–Mn pairs at 4.93 Å, none at 5.02 Å and all at 5.75 Å)", "energy_meV_per_magnetic_atom": -1.1}, {"order": "spins opposed in 2/3 of the Mn–Mn pairs at 4.93 Å, all at 5.02 Å and all at 5.75 Å", "energy_meV_per_magnetic_atom": -0.7}, {"order": "spins opposed in 2/3 of the Mn–Mn pairs at 4.93 Å, none at 5.02 Å and none at 5.75 Å", "energy_meV_per_magnetic_atom": -0.7}, {"order": "spins opposed in 2/3 of the Mn–Mn pairs at 4.93 Å, all at 5.02 Å and none at 5.75 Å", "energy_meV_per_magnetic_atom": -0.6}, {"order": "parallel spins", "energy_meV_per_magnetic_atom": 0}]}, "structure": {"cell": {"a": 4.937, "b": 8.535, "c": 5.023, "beta": 109.43}, "sites": [["Li", "2a", 0, 0, 0], ["Li", "2a", 0, 0.3214, 0], ["Li", "2a", 0, 0.6545, 0], ["Li", "2b", 0, 0.1597, 0.5], ["Mn", "2b", 0, 0.4922, 0.5], ["Ge", "2b", 0, 0.8266, 0.5], ["O", "4c", 0.216, 0.6605, 0.726], ["O", "4c", 0.2441, 0.839, 0.2776], ["O", "4c", 0.2459, 0.4797, 0.277]], "relaxed_in": "r²SCAN+U (U = 1.7 eV on Mn)", "starting_structure": "a calculated one from the Open Quantum Materials Database"}, "ground_state": {"method": "r²SCAN+U", "program": "dft", "energy_above_hull_meV_per_atom": 1}, "notes_on_the_results": {"notes": ["By their coarse meshes of k-points, the list's energies can be several meV off.", "Spins are opposed in 2/3 of the Mn–Mn pairs at 4.93 Å and in none at 5.02 Å. The spins form alternating (110) layers, 4.1 Å apart.", "This is the lowest state found from seven collinear starts. The list's distances and energies, per Mn, are from rougher runs with fewer k-points, on the structure relaxed from parallel spins. With the full k-points, and relaxed only where that promised a gain, this state lies 1.1 meV per Mn below parallel spins. Relaxing this order promised next to no gain, so its structure is the one to which the parallel start relaxed. The list leaves out further states, from −0.2 up."]}}